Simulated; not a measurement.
{"formula": "La4CoMn3O12", "space_group": "P-1", "property": "plasma frequency and Fermi velocity", "method": {"name": "r²SCAN+U (U = 2.3 eV on Co and 1.7 eV on Mn)", "program": "The DFT code and BoltzTraP2 26.3.1", "known_error": "In our tests on 28 metals, its plasma frequencies missed the measured ones by 13% in the median and were mostly too high, most of all in the magnets Fe and FeSn, at 1.7 and 2.6 times the measured."}, "notes": ["These figures depend on the U, and this method can leave a real Mott insulator metallic.", "These are the figures of the magnetic order that is given, and can change much with that order.", "The remaining notes are on the crystal's structure and ground state.", "r²SCAN+U can choose the wrong magnetic order, or give one to a crystal that really has none."], "caution": "Some of these results are doubtful; see the notes after them.", "structure": {"cell": {"a": 5.526, "b": 5.563, "c": 7.825, "alpha": 89.8, "beta": 90.16, "gamma": 90.67}, "sites": [["La", "2i", 0.0101, 0.4643, 0.2475], ["La", "2i", 0.4965, 0.9689, 0.248], ["Co", "1a", 0, 0, 0], ["Mn", "1b", 0, 0, 0.5], ["Mn", "1e", 0.5, 0.5, 0], ["Mn", "1h", 0.5, 0.5, 0.5], ["O", "2i", 0.0688, 0.9897, 0.7416], ["O", "2i", 0.2285, 0.7043, 0.4615], ["O", "2i", 0.2317, 0.7117, 0.037], ["O", "2i", 0.2814, 0.2112, 0.4611], ["O", "2i", 0.2902, 0.2291, 0.0401], ["O", "2i", 0.4249, 0.4871, 0.7586]], "relaxed_in": "r²SCAN+U (U = 2.3 eV on Co and 1.7 eV on Mn)", "starting_structure": "a guess, made by putting other elements into another crystal's structure, and relaxing or resizing it with learned potentials"}, "values": {"plasma_frequency_eV": null, "rms_fermi_velocity_1e5_m_per_s": null, "resistivity_times_mean_free_path_1e-16_ohm_m2": null, "spin_polarisation_of_current_percent": null}, "ground_state": {"method": "r²SCAN+U", "program": "dft", "energy_above_hull_meV_per_atom": 0, "magnetic_order": "ferromagnetic", "kind_of_order_is_decided_in_this_method": false}, "notes_on_the_results": {"notes": ["BoltzTraP2 interpolated the bands from 3434 irreducible k-points. The sums over the Fermi surface are at 300 K, without spin–orbit coupling. The plasma frequency is Drude's, unscreened. All electrons are taken to have one mean free path λ, which isn't calculated. Correlations that make electrons heavier are left out. The figures below failed a check, so they are only a guide, and aren't given as values.", "The plasma frequency is 0.47 eV at 5° from [1−10], 0.27 at 5° from the normal to the ab plane and 0.23 at 4° from [110], with a root mean square of 0.34. The root-mean-square velocity is 1.89 × 10⁵ m/s.", "The resistivity times λ is 493 × 10⁻¹⁶ Ω m² at 5° from [1−10], 1200 at 6° from the normal to the ab plane and 1600 at 5° from [110], with a harmonic mean of 855. A product of over 999 isn't given as a value, since it is only rough, and the k-mesh's noise can make it far too low.", "The mean plasma frequency is 0.34 eV for the majority spin and 0.00 eV for the minority spin, which add in squares. In these sums the two spins have 0.02 and 0.00 states per eV and atom. With one relaxation time, the current's spin polarisation is 100%, in favour of the majority spin.", "With under 0.02 states per eV and atom at the Fermi level the sums are unsure, since the k-meshes may miss or misjudge such small pockets of carriers.", "The remaining notes are on the crystal's structure and ground state.", "The gap depends on the magnetic order: on the k-points of the final runs in r²SCAN+U, an order with opposed spins at +17.8 meV per Co or Mn atom has a gap of about 0.5 eV, where the given order has none.", "The crystal comes out as a metal with its U, which suits insulators: a U favours moments, and an order of charges or orbitals that would open a gap can be missed."]}, "run_times": {"this_property": ["r²SCAN+U single point with band energies, 16 runs (20 atoms, 512 k-points, spin-polarised): from 1.8 min (bands at 385 k-points) to 3.3 min (bands at 386 k-points) on 16 vCPUs (AMD EPYC), summing to 38 min.", "BoltzTraP2, band interpolation and Boltzmann transport, 3 runs (20 atoms, 3 bands): from 2 s (148 irreducible k-points) to 7 s (1,156 irreducible k-points) on 4 vCPUs (AMD EPYC), summing to 12 s.", "BoltzTraP2, band interpolation and Boltzmann transport (20 atoms, 3 bands, 3,434 irreducible k-points): 30 s on 32 vCPUs (AMD EPYC).", "Together these used 11 vCPU-hours."]}}